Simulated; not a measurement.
{"formula": "FeGe(OH)6", "space_group": "P1", "property": "magnetic order and moments", "units": {"net spin moment": "μB per formula unit", "spin moment of Fe": "μB"}, "notes": ["An atom's calculated moment is the spin within a sphere whose radius is about 0.4 of its shortest bond. That isn't what is measured: in an ionic crystal it leaves out part of the ion's spin, a tenth in one test. So no difference from a measured moment is worked out.", "A ground state's magnetic order is among collinear orders.", "A ground state's net spin moment is of the spins alone.", "A ground state's spin moment of Fe is of the spin within an atomic sphere.", "A hybrid's magnetic order is among a few collinear orders from r²SCAN's search.", "The real crystal is in P4₂/n, with its H disordered. This is an ordered model of it.", "The ground states with a U are in PBE+U (U = 3.5 eV on Fe) and r²SCAN+U (U = 2.5 eV on Fe).", "Each ground state has the lowest of a few collinear magnetic orders, which needn't be the real crystal's.", "A method without structure_from relaxed the crystal itself. Its time sums all of its runs on this crystal, with any search of magnetic orders. A method with structure_from starts from that ground state, whose runs its time leaves out, and so does one with relaxed_again_from, which then relaxes the crystal by its own method. Runs on elements and free atoms, which many crystals share, are mostly left out too. Machines differ, so like runs' times can differ severalfold. K-points are counted before symmetry."], "caution": "Some of these results are doubtful; see the notes after them.", "calculated": {"the local density approximation": [{"method": "LDA", "program": "our DFT code", "notes": ["The ground state's runs didn't search the filling of the open d or f shell, so a state of lower energy, perhaps with a gap, may have been missed."], "values": {"magnetic order": "ferromagnetic", "net spin moment": 4.0, "spin moment of Fe": 3.35}, "vCPU_hours": 25, "longest_run": "Our DFT code, LDA single point (112 atoms, 128 k-points, spin-polarised): 11 min on 16 vCPUs (AMD EPYC)"}], "GGAs": [{"method": "BLYP", "program": "our DFT code", "qualified_as": {"magnetic order": "undecided"}, "values": {"magnetic order": "ferromagnetic", "net spin moment": 4.0, "spin moment of Fe": 3.43}, "vCPU_hours": 15, "longest_run": "Our DFT code, BLYP relaxation (56 atoms, 48 k-points, spin-polarised, 8 steps): 4.3 min on 16 vCPUs (Intel Xeon)"}, {"method": "PBE", "program": "our DFT code", "values": {"magnetic order": "ferromagnetic", "net spin moment": 4.0, "spin moment of Fe": 3.42}, "vCPU_hours": 14, "longest_run": "Our DFT code, PBE single point (112 atoms, 48 k-points, spin-polarised): 4.5 min on 16 vCPUs (Intel Xeon)"}, {"method": "PBEsol", "program": "our DFT code", "notes": ["The ground state's runs didn't search the filling of the open d or f shell, so a state of lower energy, perhaps with a gap, may have been missed."], "values": {"magnetic order": "ferromagnetic", "net spin moment": 4.0, "spin moment of Fe": 3.39}, "vCPU_hours": 24, "longest_run": "Our DFT code, PBEsol relaxation (56 atoms, 240 k-points, spin-polarised, 2 steps): 7.7 min on 16 vCPUs (Intel Xeon)"}, {"method": "revPBE", "program": "our DFT code", "qualified_as": {"magnetic order": "undecided"}, "values": {"magnetic order": "ferromagnetic", "net spin moment": 4.0, "spin moment of Fe": 3.45}, "vCPU_hours": 20, "longest_run": "Our DFT code, revPBE relaxation (112 atoms, 3×3×3 k-mesh, spin-polarised, 7 steps): 5.4 min on 16 vCPUs (AMD EPYC)"}, {"method": "RPBE", "program": "our DFT code", "qualified_as": {"magnetic order": "undecided"}, "values": {"magnetic order": "ferrimagnetic", "net spin moment": 2.0, "spin moment of Fe": 3.45}, "vCPU_hours": 25, "longest_run": "Our DFT code, RPBE relaxation (112 atoms, 60 k-points, spin-polarised, 2 steps): 9.8 min on 16 vCPUs (AMD EPYC)"}], "GGAs with dispersion forces": [{"method": "optB86b-vdW", "program": "VASP 6.6.1", "qualified_as": {"magnetic order": "undecided"}, "values": {"magnetic order": "ferromagnetic", "net spin moment": 4.0, "spin moment of Fe": 3.41}}, {"method": "optB88-vdW", "program": "VASP 6.6.1", "qualified_as": {"magnetic order": "undecided"}, "values": {"magnetic order": "ferromagnetic", "net spin moment": 4.0, "spin moment of Fe": 3.42}}, {"method": "PBE+D3", "program": "our DFT code", "caution": "Some of these results are doubtful; see the notes after them.", "values": {"magnetic order": "ferromagnetic", "net spin moment": 4.0, "spin moment of Fe": 3.41}, "vCPU_hours": 17, "longest_run": "Our DFT code, PBE+D3 single point (112 atoms, 48 k-points, spin-polarised): 7.3 min on 16 vCPUs (Intel Xeon)"}, {"method": "revPBE+D3", "program": "our DFT code", "qualified_as": {"magnetic order": "undecided"}, "caution": "Some of these results are doubtful; see the notes after them.", "values": {"magnetic order": "ferromagnetic", "net spin moment": 4.0, "spin moment of Fe": 3.42}, "vCPU_hours": 15, "longest_run": "Our DFT code, revPBE+D3 single point (56 atoms, 128 k-points, spin-polarised): 4.3 min on 16 vCPUs (Intel Xeon)"}, {"method": "rVV10", "program": "VASP 6.6.1", "qualified_as": {"magnetic order": "undecided"}, "values": {"magnetic order": "ferrimagnetic", "net spin moment": 2.0, "spin moment of Fe": 3.39}}, {"method": "vdW-DF-cx", "program": "VASP 6.6.1", "qualified_as": {"magnetic order": "undecided"}, "values": {"magnetic order": "ferromagnetic", "net spin moment": 4.0, "spin moment of Fe": 3.41}}, {"method": "vdW-DF2", "program": "VASP 6.6.1", "qualified_as": {"magnetic order": "undecided"}, "values": {"magnetic order": "ferrimagnetic", "net spin moment": 0.0, "spin moment of Fe": 3.41}}, {"method": "vdW-DF3-opt2", "program": "VASP 6.6.1", "qualified_as": {"magnetic order": "undecided"}, "values": {"magnetic order": "ferromagnetic", "net spin moment": 4.0, "spin moment of Fe": 3.41}}], "meta-GGAs": [{"method": "LAK", "program": "VASP 6.6.1", "qualified_as": {"magnetic order": "undecided"}, "values": {"magnetic order": "ferrimagnetic", "net spin moment": 2.0, "spin moment of Fe": 3.52}}, {"method": "MS2", "program": "VASP 6.6.1", "qualified_as": {"magnetic order": "undecided"}, "values": {"magnetic order": "none", "net spin moment": 0.0, "spin moment of Fe": 0.0}}, {"method": "revTPSS", "program": "VASP 6.6.1", "qualified_as": {"magnetic order": "undecided"}, "values": {"magnetic order": "ferrimagnetic", "net spin moment": 0.0, "spin moment of Fe": 3.42}}, {"method": "r²SCAN", "program": "our DFT code", "qualified_as": {"magnetic order": "undecided"}, "values": {"magnetic order": "ferrimagnetic", "net spin moment": 2.0, "spin moment of Fe": 3.48}, "vCPU_hours": 30, "longest_run": "Our DFT code, r²SCAN single point (112 atoms, 60 k-points, spin-polarised): 14 min on 16 vCPUs (Intel Xeon)"}, {"method": "r²SCAN", "program": "VASP 6.6.1", "qualified_as": {"magnetic order": "undecided"}, "values": {"magnetic order": "ferrimagnetic", "net spin moment": 2.0, "spin moment of Fe": 3.48}}, {"method": "r²SCAN+D3", "program": "our DFT code", "qualified_as": {"magnetic order": "undecided"}, "caution": "Some of these results are doubtful; see the notes after them.", "values": {"magnetic order": "ferrimagnetic", "net spin moment": 2.0, "spin moment of Fe": 3.47}, "vCPU_hours": 36, "longest_run": "Our DFT code, r²SCAN+D3 relaxation (112 atoms, 3×3×3 k-mesh, spin-polarised, 7 steps): 15 min on 16 vCPUs (AMD EPYC)"}, {"method": "r²SCAN+D4", "program": "our DFT code", "qualified_as": {"magnetic order": "undecided"}, "values": {"magnetic order": "ferrimagnetic", "net spin moment": 2.0, "spin moment of Fe": 3.47}, "vCPU_hours": 34, "longest_run": "Our DFT code, r²SCAN+D4 relaxation (112 atoms, 60 k-points, spin-polarised, 2 steps): 16 min on 16 vCPUs (Intel Xeon)"}, {"method": "r²SCAN+rVV10", "program": "our DFT code", "qualified_as": {"magnetic order": "undecided"}, "values": {"magnetic order": "ferrimagnetic", "net spin moment": 2.0, "spin moment of Fe": 3.47}, "vCPU_hours": 25, "longest_run": "Our DFT code, r²SCAN+rVV10 relaxation (112 atoms, 60 k-points, spin-polarised, 2 steps): 9.0 min on 16 vCPUs (Intel Xeon)"}], "functionals with a Hubbard U": [{"method": "PBE+U", "program": "our DFT code", "qualified_as": {"magnetic order": "undecided"}, "values": {"magnetic order": "ferrimagnetic", "net spin moment": 0.0, "spin moment of Fe": 3.5}, "vCPU_hours": 14, "longest_run": "Our DFT code, PBE+U search for the lowest filling of the orbitals (56 atoms, 8 k-points, spin-polarised, light settings): 9.8 min on 4 vCPUs (AMD EPYC)"}, {"method": "r²SCAN+U", "program": "our DFT code", "qualified_as": {"magnetic order": "undecided"}, "values": {"magnetic order": "ferrimagnetic", "net spin moment": 0.0, "spin moment of Fe": 3.52}, "vCPU_hours": 23, "longest_run": "Our DFT code, r²SCAN+U single point (112 atoms, 64 k-points, spin-polarised): 7.3 min on 16 vCPUs (AMD EPYC)"}], "hybrid functionals": [{"method": "B3LYP", "program": "our DFT code", "qualified_as": {"magnetic order": "undecided"}, "values": {"magnetic order": "ferrimagnetic", "net spin moment": 2.0, "spin moment of Fe": 3.51}, "vCPU_hours": 106, "longest_run": "Our DFT code, B3LYP single point (56 atoms, 16 k-points, spin-polarised): 78 min on 16 vCPUs (Intel Xeon)"}, {"method": "HSE06", "program": "our DFT code", "qualified_as": {"magnetic order": "undecided"}, "values": {"magnetic order": "ferrimagnetic", "net spin moment": 2.0, "spin moment of Fe": 3.53}, "vCPU_hours": 97, "longest_run": "Our DFT code, HSE06 single point (56 atoms, 16 k-points, spin-polarised): 67 min on 16 vCPUs (Intel Xeon)"}, {"method": "HSE06+D3", "program": "our DFT code", "qualified_as": {"magnetic order": "undecided"}, "caution": "Some of these results are doubtful; see the notes after them.", "values": {"magnetic order": "ferrimagnetic", "net spin moment": 2.0, "spin moment of Fe": 3.51}, "vCPU_hours": 105, "longest_run": "Our DFT code, HSE06+D3 single point (56 atoms, 16 k-points, spin-polarised): 1.9 h on 16 vCPUs (AMD EPYC)"}, {"method": "HSEsol", "program": "our DFT code", "qualified_as": {"magnetic order": "undecided"}, "values": {"magnetic order": "ferrimagnetic", "net spin moment": 2.0, "spin moment of Fe": 3.5}, "vCPU_hours": 502, "longest_run": "Our DFT code, HSEsol relaxation (56 atoms, 16 k-points, spin-polarised, 7 steps): 6.3 h on 16 vCPUs (Intel Xeon)"}, {"method": "PBE0", "program": "our DFT code", "qualified_as": {"magnetic order": "undecided"}, "values": {"magnetic order": "ferrimagnetic", "net spin moment": 2.0, "spin moment of Fe": 3.53}, "vCPU_hours": 120, "longest_run": "Our DFT code, PBE0 single point (56 atoms, 16 k-points, spin-polarised): 1.8 h on 16 vCPUs (Intel Xeon)"}, {"method": "r²SCAN0", "program": "our DFT code", "qualified_as": {"magnetic order": "undecided"}, "values": {"magnetic order": "ferrimagnetic", "net spin moment": 2.0, "spin moment of Fe": 3.55}, "vCPU_hours": 118, "longest_run": "Our DFT code, r²SCAN0 single point (56 atoms, 16 k-points, spin-polarised): 1.9 h on 16 vCPUs (Intel Xeon)"}, {"method": "r²SCANh", "program": "our DFT code", "qualified_as": {"magnetic order": "undecided"}, "values": {"magnetic order": "ferrimagnetic", "net spin moment": 2.0, "spin moment of Fe": 3.51}, "vCPU_hours": 114, "longest_run": "Our DFT code, r²SCANh single point (56 atoms, 16 k-points, spin-polarised): 2.0 h on 16 vCPUs (Intel Xeon)"}]}, "without_a_value": [{"methods": ["AM05 in VASP", "BEEF-vdW in VASP"], "why": "It gave no result. It was stopped before it finished."}, {"methods": ["SCAN in VASP"], "why": "Our set-up doesn't run it."}, {"methods": ["OFR2 in VASP"], "why": "Our set-up doesn't run it."}], "notes_on_the_results": {"notes": ["The starting structure is one from the Crystallography Open Database (Ross et al., American Mineralogist, 1988), to which we added H by geometry, with 56 atoms in the primitive cell."], "notes_on_several_methods": [{"methods": "all", "note": "Its relaxed structure has space group P-1."}, {"methods": ["PBE+D3", "revPBE+D3", "r²SCAN+D3", "HSE06+D3"], "note": "D3's coefficients change steeply with this crystal's size, which may have given it a false cell, energy, modulus or magnetic order."}]}}